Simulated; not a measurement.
{"formula": "BaMn2Ti2O7", "space_group": "Imm2", "property": "relaxed structure and formation energy", "method": {"name": "r²SCAN+U (U = 1.7 eV on Mn and 1.4 eV on Ti)", "program": "dft", "known_error": "On oxides and halides with a U in our tests, it missed measured formation enthalpies by 0.03 eV per atom and volumes by 1% on average. Its competing phases and elements may have used one too. Put on one zero, their energies agreed within 0.13 meV per atom in nine of ten, but about one magnetic run in fifty ended in another state."}, "notes": ["A learned potential took the relaxation's first steps, and DFT finished it. No distortion of lower symmetry was looked for, except any that an order of spins or orbitals brings, so the crystal may be unstable against one.", "The hull is built from a list of measured and predicted phases of these elements, in the same method. Most of those were relaxed by a learned potential and then loosely by DFT, which in a few left the potential's cell as it was.", "The energies of the metals with a U, and of O₂, F₂ and Cl₂, each have a shift that is fitted to measured formation enthalpies.", "A label such as O1 counts that element's sites, in the structure's order.", "The formation energy is relative to bcc Ba, Mn's fitted energy, Ti's fitted energy and O₂'s fitted energy.", "Our list of phases has no other structure of this formula, so none was compared.", "In our tests on oxides of divalent Mn or Ni, the gap in r²SCAN with a U was mostly too narrow, by up to 1.8 eV.", "r²SCAN+U can choose the wrong magnetic order, or give one to a crystal that really has none."], "structure": {"cell": {"a": 3.892, "b": 15.93, "c": 5.184}, "sites": [["Ba", "2a", 0, 0, 0], ["Mn", "4d", 0, 0.2626, 0.4666], ["Ti", "4d", 0, 0.3882, 0.9871], ["O", "2b", 0, 0.5, 0.8574], ["O", "4d", 0, 0.1176, 0.4253], ["O", "4d", 0, 0.2725, 0.8643], ["O", "4d", 0, 0.3883, 0.3318]], "relaxed_in": "r²SCAN+U (U = 1.7 eV on Mn and 1.4 eV on Ti)", "before_relaxation": {"source": "a calculated one from the Alexandria database", "space_group": "Imm2", "cell": {"a": 3.939, "b": 15.993, "c": 5.297}, "sites": [["Ba", "2a", 0, 0, 0], ["Mn", "4d", 0, 0.2626, 0.4618], ["Ti", "4d", 0, 0.3887, 0.9856], ["O", "2b", 0, 0.5, 0.8518], ["O", "4d", 0, 0.1171, 0.4267], ["O", "4d", 0, 0.2731, 0.8613], ["O", "4d", 0, 0.3889, 0.3257]]}}, "values": {"formation_energy_eV_per_atom": -2.886, "energy_above_hull_meV_per_atom": 47, "band_gap_eV": 2.1, "gap_is_direct": false, "least_direct_gap_eV": 2.55, "density_g_per_cm3": 4.7, "volume_Å3_per_atom": 13.39, "magnetic_order": "antiferromagnetic", "kind_of_order_is_decided_in_this_method": true, "net_moment_μB_per_formula_unit": 0.0, "dimensions_of_bonding": 3, "is_polar": true, "nearest_neighbours_Å": {"Ti–O": 1.79, "Mn–O": 2.07, "Ba–O": 2.69}, "neighbours": {"Ba": "8 O (2 at 2.69, 4 at 2.78 and 2 at 2.89 Å) [2 more O at 3.52 Å]", "Mn": "5 O at 2.07 to 2.32 Å [distorted MnO₅ square pyramid]", "Ti": "5 O at 1.79 to 1.97 Å [TiO₅ square pyramid]", "O1": "2 Ti at 1.90 Å (139° apart) and 2 Ba at 2.69 Å", "O2": "2 Ti at 1.97 Å (161° apart), 1 Mn at 2.32 Å and 1 Ba at 2.89 Å", "O3": "1 Ti at 1.95 Å and 3 Mn (1 at 2.07 and 2 at 2.09 Å)", "O4": "1 Ti at 1.79 Å, 1 Mn at 2.12 Å (Ti–O–Mn 109°) and 2 Ba at 2.78 Å"}, "shortest_distances_of_other_pairs_Å": {"Mn–Ti": 3.09, "Mn–Mn": 3.27, "Ti–Ti": 3.56, "Ba–Ti": 3.65, "Ba–Ba": 3.89}, "lowest_mixture_of_other_formulas": [{"formula": "Mn2TiO4", "space_group": "P4_322", "share_of_atoms": 0.583, "formation_energy_eV_per_atom": -2.591, "structure_is_from": "the Materials Project"}, {"formula": "BaTiO3", "space_group": "R3m", "share_of_atoms": 0.417, "formation_energy_eV_per_atom": -3.412, "structure_is_from": "the Materials Project"}], "energy_above_that_mixture_meV_per_atom": 47}, "notes_on_the_results": {"notes": ["Through its 8 O, Ba shares faces with 2 Ba, edges with 4 Ti, and corners with 6 Mn and 4 Ti. Through its 5 O, Mn shares edges with 2 Ti, and corners with 3 Ba, 6 Mn (Mn–O–Mn 103 to 137°) and 2 Ti. Through its 5 O, Ti shares edges with 2 Ba and 2 Mn, and corners with 2 Ba, 2 Mn and 3 Ti (Ti–O–Ti 139 to 161°).", "Occupations of the d shells' natural orbitals, out of 1 for each spin, with U = 1.7 eV on Mn and 1.4 eV on Ti: Mn, majority 0.99 × 4, 0.98 and minority 0.10, 0.08, 0.05, 0.04 × 2; Ti, majority 0.28, 0.27, 0.23, 0.20, 0.16 and minority 0.28, 0.26, 0.22, 0.20, 0.16.", "The band gap is indirect, from the zone-boundary point k = (0.5, 0, 0.5) to the zone-boundary point k = (0, 1, 0). The least direct gap lies at a point near k = (0.11, 1, 0.02). Here k is in the reciprocal axes of the conventional cell."]}, "run_times": {"relaxation_and_ground_state": ["The learned potential PET-OMat, first guess at the structure, which DFT may not use (12 atoms): 9 s on 4 vCPUs (AMD EPYC).", "r²SCAN+U single point, 9 runs (spin-polarised): from 17 s (12 atoms, 64 k-points, light settings) to 41 s (12 atoms, 240 k-points) on 4 vCPUs (AMD EPYC), summing to 4.2 min.", "r²SCAN+U single point, 6 runs (spin-polarised): from 10 s (12 atoms, 240 k-points) to 25 s (48 atoms, 16 k-points, light settings) on 16 vCPUs (AMD EPYC), summing to 89 s.", "r²SCAN+U relaxation, 2 runs (12 atoms, 64 k-points, spin-polarised, 6 steps): 16 to 17 s each on 16 vCPUs (AMD EPYC).", "r²SCAN+U single point with band energies, 3 runs (12 atoms, 240 k-points, spin-polarised): from 21 s (bands at 62 k-points) to 31 s (bands at 114 k-points) on 16 vCPUs (AMD EPYC), summing to 75 s.", "Together these used 70 vCPU-minutes."]}}